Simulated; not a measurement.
{"formula": "Ba2NiF6", "space_group": "I4/mmm", "property": "lattice thermal conductivity", "of": {"temperature_K": 300}, "method": {"name": "harmonic phonons by finite displacements in r²SCAN+U", "program": "Our DFT code for the forces and phonopy 4.13 for the interpolation, with our own scripts for the force constants and sums", "known_error": "In our tests of r²SCAN, 11 of 136 crystals with a measured structure had an imaginary mode, and in 7 crystals whose lowest mode was at 20i to 73i cm⁻¹, VASP's lay within 9 cm⁻¹ of it."}, "notes": ["Its magnetic state has less symmetry than its space group, as has any distortion that comes with it, which can split modes, and where it makes two kinds of one named point, the softer is listed.", "Wavevectors q are in the reciprocal axes of the conventional cell.", "The remaining notes are on the crystal's structure and ground state.", "A real form can lie above another if it is made at high pressure or temperature. DFT can also misrank two forms, as r²SCAN puts rutile above anatase, and hcp Co above bcc.", "In our tests on five chlorides and bromides, the gap in r²SCAN with a U was up to 1.5 eV too narrow. We have tested no fluoride, whose gap may be several eV too narrow.", "r²SCAN+U can choose the wrong magnetic order, or give one to a crystal that really has none."], "structure": {"cell": {"a": 4.075, "c": 16.151}, "sites": [["Ba", "4e", 0, 0, 0.3499], ["Ni", "2a", 0, 0, 0], ["F", "4c", 0, 0.5, 0], ["F", "4d", 0, 0.5, 0.25], ["F", "4e", 0, 0, 0.1201]], "relaxed_in": "r²SCAN+U (U = 2.4 eV on Ni)", "starting_structure": "a calculated one from the Materials Project"}, "values": {"conductivity_W_per_m_K": null}, "ground_state": {"method": "r²SCAN+U", "program": "our DFT code", "energy_above_hull_meV_per_atom": 6, "magnetic_order": "antiferromagnetic"}, "notes_on_the_results": {"notes": ["No conductivity was calculated, since the Boltzmann equation needs every phonon to be real.", "There are imaginary modes at 2 of the 8 wavevectors that were calculated. The lowest calculated mode is 64i cm⁻¹ at q = (1/2, 1/2, 0). It has 100% of its kinetic energy on F, and moves the atoms mostly perpendicular to c. F moves furthest. So the crystal would distort at 0 K, unless zero-point motion prevents it. Heat can make such a structure stable, which harmonic phonons can't show.", "The remaining notes are on the crystal's structure and ground state.", "The crystal lies 6 meV per atom above another structure of this formula, one from our own calculations in space group P-3m1."]}, "run_times": {"this_property": ["Our DFT code, r²SCAN+U single point (18 atoms, 48 k-points, spin-polarised): 25 s on 4 vCPUs (AMD EPYC).", "Our DFT code, r²SCAN+U single point, 61 runs (spin-polarised): from 9 s (18 atoms, 48 k-points) to 45 s (36 atoms, 24 k-points) on 16 vCPUs, summing to 23 min.", "Our DFT code, PBEsol+U single point, 2 runs (18 atoms, spin-polarised): 19 s (36 k-points) and 30 s (160 k-points) on 4 vCPUs (AMD EPYC).", "Our DFT code, PBEsol+U relaxation (18 atoms, 36 k-points, spin-polarised, 6 steps): 8 s on 16 vCPUs (AMD EPYC).", "Our DFT code, PBEsol+U single point with band energies, 3 runs (18 atoms, 160 k-points, spin-polarised): from 12 s (bands at 7 k-points) to 18 s (bands at 64 k-points) on 16 vCPUs (AMD EPYC), summing to 43 s.", "Our DFT code, PBEsol+U DFPT permittivity and Born charges with their ground state (18 atoms, 36 k-points, spin-polarised): 98 s on 16 vCPUs (AMD EPYC).", "phonopy, phonon spectrum and thermal properties from given force constants (9 atoms): 2 s on 4 vCPUs (Intel Xeon).", "phonopy, phonon density of states from given force constants (9 atoms): 2 s on 4 vCPUs (Intel Xeon).", "Together these used 6.8 vCPU-hours."]}}